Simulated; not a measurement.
{"formula": "CsCu2I3", "space_group": "Cmcm", "property": "Bader charges", "method": {"name": "r²SCAN+rVV10, with Bader's analysis of the density", "program": "our DFT code", "known_error": "In our tests on over 100 crystals, our DFT code's and VASP's mean charges of an element differed by 0.01 e in the median, and by about 0.3 e at most, in perchlorates, where our DFT code's match a calculation with all the electrons."}, "notes": ["Sites are numbered by element in the order of the structure's list, and are given only where an element's atoms differ by 0.05 e or more.", "A Bader charge is not an oxidation state: in a salt it's usually smaller, and in an alloy it also counts how the atoms share the space.", "Our own script averages the atoms' charges, and gives any maximum of the density on a bond between two like atoms of a non-metal or metalloid to those atoms.", "The values leave out spin–orbit coupling.", "The remaining notes are on the crystal's structure and ground state.", "r²SCAN binds monovalent Cu in halides too weakly against divalent Cu and the metal, by 0.3 to 0.5 eV for each Cu atom in our tests against measurement. So it makes the real CuCl, CuBr and CuI unstable, and halides with less Cu too stable.", "r²SCAN+rVV10 puts Cu's and Ag's filled d levels too high, so such a compound's gap is typically 1 to 2 eV too narrow, and can close."], "structure": {"cell": {"a": 10.077, "b": 13.066, "c": 6.178}, "sites": [["Cs", "4c", 0, 0.1625, 0.25], ["Cu", "8e", 0.3709, 0, 0], ["I", "4c", 0, 0.63, 0.25], ["I", "8g", 0.2219, 0.8846, 0.25]], "relaxed_in": "r²SCAN+rVV10", "starting_structure": "a measured one from the Crystallography Open Database"}, "values": {"mean_charges_e": {"Cs": 0.83, "Cu": 0.36, "I": -0.52}, "charges_of_unlike_sites_e": {"I1": -0.39, "I2": -0.58}, "mean_basin_volumes_Å3": {"Cs": 40.1, "Cu": 15.0, "I": 44.4}}, "ground_state": {"method": "r²SCAN+rVV10", "program": "our DFT code", "energy_above_hull_meV_per_atom": 6, "magnetic_order": "none"}, "run_times": {"this_property": ["Our DFT code, r²SCAN+rVV10 single point with Bader charges (12 atoms, 90 k-points): 44 s on 4 vCPUs (AMD EPYC)."]}}